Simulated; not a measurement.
{"material": "amorphous Si₂₄Ge₂₂S₄₈Te₆", "nominal_atomic_percent": {"Ge": 22.0, "S": 48.0, "Si": 24.0, "Te": 6.0}, "how_its_cells_were_made": "A learned potential (a NEP) cooled 6 melts of about 100 atoms (starting temperature 1200 K) at 0.7 K/ps, under 0.3 GPa, and another, PET-MAD, annealed them. VASP, in r²SCAN+rVV10 without spin, then relaxed each glass's atoms and volume at 0 K. The melts were cooled under a load, which was chosen to bring six trial glasses near their measured densities. So fast a quench leaves more disorder than a real glass has, and the composition may really crystallise or unmix.", "cell": "Number 6 of 6. One cell's values scatter about the glass's.", "atoms_in_the_cell": {"Ge": 22, "S": 48, "Si": 24, "Te": 6}, "structure": {"method": "A learned potential's quench, last relaxed in r²SCAN+rVV10 by our DFT code.", "cubic_cell_side_angstrom": 13.894, "positions_angstrom": {"Ge": [[3.04, 7.74, 8.55], [0.73, 9.29, 13.67], [0.81, 2.47, 9.87], [1.78, 11.02, 9.69], [6.04, 7.63, 12.53], [11.1, 13.09, 7.33], [5.74, 8.12, 1.09], [5.73, 3.3, 12.3], [0.11, 12.93, 9.8], [5.07, 1.46, 10.69], [2.29, 5.83, 12.63], [12.83, 0.68, 8.24], [4.61, 2.93, 8.63], [3.31, 0.09, 11.84], [8.37, 10.98, 8.66], [0.89, 0.6, 11.55], [10.79, 11.21, 8.88], [12.73, 7.76, 9.88], [4.78, 5.61, 11.82], [1.19, 8.58, 10.03], [12.07, 11.84, 10.84], [4.15, 5.39, 9.38]], "S": [[13.63, 8.38, 4.06], [2.01, 2.89, 13.48], [1.24, 7.41, 7.09], [5.94, 13.47, 6.19], [6.7, 2.72, 7.69], [7.99, 3.45, 12.08], [10.74, 0.63, 3.99], [10.55, 12.35, 0.23], [8.27, 10.9, 6.38], [8.63, 7.43, 4.56], [13.86, 13.59, 4.76], [7.63, 9.22, 1.61], [2.45, 0.23, 7.1], [13.57, 10.63, 6.9], [9.4, 4.18, 5.67], [7.41, 0.04, 13.28], [13.3, 0.37, 13.27], [6.16, 5.81, 5.88], [12.11, 5.2, 0.01], [1.62, 11.41, 13.28], [9.78, 3.05, 9.12], [10.82, 8.29, 1.07], [2.72, 1.93, 2.6], [5.38, 3.15, 0.66], [9.13, 0.3, 7.49], [2.14, 8.2, 12.1], [5.76, 9.2, 4.77], [8.76, 5.76, 1.2], [11.18, 8.46, 6.44], [3.97, 13.85, 0.1], [11.57, 11.11, 3.98], [4.84, 10.4, 11.93], [2.96, 7.1, 4.17], [8.98, 6.31, 8.06], [5.7, 6.39, 2.56], [8.29, 7.8, 12.37], [8.08, 12.69, 2.52], [12.78, 3.27, 10.89], [11.64, 5.49, 3.24], [9.67, 1.78, 0.9], [7.13, 9.22, 9.41], [2.46, 10.23, 5.0], [13.2, 2.5, 2.03], [10.2, 0.88, 11.43], [1.12, 5.18, 2.07], [12.24, 4.48, 7.61], [7.57, 1.91, 4.17], [4.49, 2.49, 5.08]], "Si": [[8.67, 0.06, 4.14], [10.82, 6.18, 1.39], [12.49, 9.69, 5.31], [12.17, 9.41, 8.11], [11.48, 13.43, 12.52], [5.68, 10.69, 9.98], [10.1, 4.53, 7.64], [6.52, 7.25, 4.33], [2.98, 11.58, 11.67], [8.75, 1.64, 12.85], [11.81, 12.97, 5.03], [0.5, 0.92, 6.46], [8.8, 7.81, 0.55], [8.95, 13.66, 0.84], [11.9, 2.87, 9.03], [6.26, 1.67, 5.86], [1.29, 3.1, 1.62], [8.29, 5.94, 6.06], [3.64, 1.95, 0.67], [3.83, 9.02, 3.9], [12.98, 4.6, 1.86], [1.54, 8.3, 5.2], [8.02, 12.98, 6.13], [3.22, 2.22, 6.76]], "Te": [[1.59, 5.12, 10.06], [6.92, 12.84, 9.78], [12.28, 9.5, 11.95], [3.89, 10.49, 8.11], [3.8, 9.75, 1.51], [1.12, 3.35, 6.01]]}}, "density": {"method": "The volume that VASP's r²SCAN+rVV10 gave after the learned potential's quench.", "known_error": "It was about 4% under the measured density in 32 chalcogenide glasses and films.", "g_per_cm3": 2.83}, "thermal_conductivity": {"method": "Calculated by the harmonic theory of Allen and Feldman, in r²SCAN+rVV10 without spin, by our plane-wave PAW DFT code. That relaxed the cell's atoms again at its volume, to 0.003 eV/Å, and found its force constants by perturbation theory, at 300 eV and Γ. They were interpolated to 4×4×4 wavevectors. The long-ranged forces of the Born charges are left out in this cell, where the filled and empty levels at that k-point, which may be a defect's, lie within 0.5 eV, and the levels there are smeared by 0.05 eV. A mode's diffusivity sums its couplings to the others by the heat flux, and we gave that sum's delta function a Gaussian's standard deviation of 0.67 meV, which is four spacings of the lower half of the modes. The modes have Bose–Einstein statistics, and the structure is frozen at every temperature. Anharmonicity, the long free paths of sound waves, any electrons' heat and a film's interfaces are left out.", "known_error": "It usually reads low, and it failed its check on changes. For about 35 chalcogenide glasses and films at room temperature, it gave a median of about 0.75 of the measured value, and 0.6 to 1.15 for eight in ten. Most bulk selenides read about 0.7, as did Ge₂Sb₂Te₅, the best-measured film, while one laboratory's films and two Te-rich glasses mostly read high. It followed the changes among bulk Ge–Ga–Se glasses, but among like tellurides it did worse than assuming none. Other temperatures are unchecked, and many such glasses soften or crystallise below 600 K.", "at_300_k_w_per_m_k": 0.215, "along_x_y_and_z_at_300_k_w_per_m_k": [0.302, 0.175, 0.166], "by_temperature_w_per_m_k": {"100 K": 0.174, "150 K": 0.195, "200 K": 0.205, "250 K": 0.211, "300 K": 0.215, "400 K": 0.219, "500 K": 0.221, "600 K": 0.222}}, "run_times": ["r²SCAN+rVV10 relaxation, perturbation theory and Allen–Feldman sums in our DFT code (100 atoms): 486 s on 16 vCPUs (AMD EPYC)."]}